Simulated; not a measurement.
{"formula": "C20H26N4", "space_group": "P-1", "property": "band gap under pressure", "method": {"name": "r²SCAN+rVV10, from cells of slightly less and more volume with the shape and atoms relaxed, at 0 K", "program": "dft", "known_error": "In our tests of r²SCAN on nine mostly stiff crystals without moments, the gap's dE/d ln V was on average 1.0 eV from the measured one and its dE/dP 7 meV per GPa, though a soft crystal's error per GPa can be many times that."}, "notes": ["The remaining notes are on the crystal's structure and ground state.", "In a crystal of molecules, the gap in r²SCAN+rVV10 was typically 35 to 45% narrower than by G₀W₀ in our tests."], "caution": "Some of these results are doubtful; see the notes after them.", "values": {"gap_slope_with_pressure_meV_per_GPa": null, "gap_slope_with_log_volume_eV": null, "least_direct_gap_slope_with_log_volume_eV": null, "hydrostatic_bulk_modulus_GPa": null}, "structure": {"cell": {"a": 6.785, "b": 7.72, "c": 9.708, "alpha": 67.97, "beta": 90.55, "gamma": 64.77}, "sites": [["C", "2i", 0.0136, 0.3966, 0.3772], ["C", "2i", 0.1092, 0.5123, 0.2821], ["C", "2i", 0.176, 0.0268, 0.1297], ["C", "2i", 0.2488, 0.3811, 0.2208], ["C", "2i", 0.3114, 0.4907, 0.9548], ["C", "2i", 0.3357, 0.0021, 0.2562], ["C", "2i", 0.3676, 0.8164, 0.4033], ["C", "2i", 0.3802, 0.4359, 0.1078], ["C", "2i", 0.4304, 0.5532, 0.8484], ["C", "2i", 0.4377, 0.0368, 0.7855], ["H", "2i", 0.0155, 0.0518, 0.1619], ["H", "2i", 0.0817, 0.67, 0.258], ["H", "2i", 0.1063, 0.5581, 0.5544], ["H", "2i", 0.163, 0.4859, 0.9182], ["H", "2i", 0.1484, 0.1606, 0.0239], ["H", "2i", 0.2104, 0.8392, 0.4395], ["H", "2i", 0.2459, 0.8845, 0.1091], ["H", "2i", 0.329, 0.0393, 0.7001], ["H", "2i", 0.3614, 0.1912, 0.7888], ["H", "2i", 0.3725, 0.5993, 0.7297], ["H", "2i", 0.439, 0.6734, 0.3838], ["H", "2i", 0.4493, 0.9207, 0.8963], ["H", "2i", 0.4828, 0.797, 0.4939], ["N", "2i", 0.0884, 0.2073, 0.3773], ["N", "2i", 0.2333, 0.1974, 0.2829]], "relaxed_in": "r²SCAN+rVV10", "starting_structure": "a measured one from the Crystallography Open Database"}, "ground_state": {"method": "r²SCAN+rVV10", "program": "dft", "energy_above_hull_meV_per_atom": 154, "band_gap_eV": 4.09, "magnetic_order": "none"}, "notes_on_the_results": {"notes": ["Under pressure the cell's shape doesn't follow smoothly, so the numbers that follow may be far off, and don't count as results. With 2% less and more volume (steps of 0.02 in ln V), and the shape and atoms relaxed, the pressure changes by +0.27 and −0.22 GPa, which is a bulk modulus of 12.3 GPa. Each 1% of volume changes a by 0.23%, b by 0.43% and c by 0.34%, and the angles too. The r²SCAN+rVV10 gap changes by −2 meV when squeezed and by +5 meV when stretched, so dE/d ln V is 0.19 eV and dE/dP is −15.2 meV per GPa. The least direct gap changes by +8 meV when squeezed and by −3 meV when stretched, so its dE/d ln V is −0.28 eV and its dE/dP is 22.5 meV per GPa.", "The remaining notes are on the crystal's structure and ground state.", "Its volume ends 8% smaller than in the measured structure from which it began. The calculation leaves out thermal and zero-point expansion."]}, "run_times": {"this_property": ["r²SCAN+rVV10 relaxation in a fixed cell, 11 runs (50 atoms, 100 k-points): from 16 s (4 steps) to 86 s (11 steps) on 16 vCPUs, summing to 7.6 min.", "r²SCAN+rVV10 single point with band energies, 3 runs (50 atoms): from 11 s (24 k-points, bands at 45 k-points) to 14 s (24 k-points, bands at 77 k-points) on 16 vCPUs, summing to 37 s.", "Together these used 2.2 vCPU-hours."]}}